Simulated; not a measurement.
{"formula": "Ag3Se2", "space_group": "Fdd2", "property": "band gap", "method": {"name": "HSE06, without phonons or spin–orbit coupling", "program": "dft", "known_error": "In our tests HSE06 closed several narrow gaps, of up to 0.3 eV, and an optical one of 0.75 eV. A zero can also be false where the real crystal has a lower symmetry."}, "notes": ["The calculation keeps the crystal's symmetry, so it could miss a gap that needs orbitals or charges to order, or atoms to pair."], "values": {"band_gap_eV": 0.0}, "structure": {"cell": {"a": 13.44, "b": 14.994, "c": 4.402}, "sites": [["Ag", "8a", 0, 0, 0], ["Ag", "16b", 0.0876, 0.2457, 0.7429], ["Se", "16b", 0.0894, 0.3484, 0.2622]], "relaxed_in": "r²SCAN", "starting_structure": "a calculated one from the Alexandria database"}, "ground_state": {"method": "r²SCAN", "program": "dft", "energy_above_hull_meV_per_atom": 69, "band_gap_eV": 0.0, "magnetic_order": "none"}, "notes_on_the_results": {"notes": ["The remaining notes are on the crystal's structure and ground state.", "Another structure of this formula, one built by analogy with a form of Cu₃Se₂, in space group P-42_1m, lies 20 meV per atom below the crystal."]}, "run_times": {"this_property": ["HSE06 single point with band energies (10 atoms, 81 k-points, bands at 12 k-points): 83 s on 16 vCPUs (Intel Xeon).", "HSE06 single point (10 atoms, 81 k-points): 37 s on 16 vCPUs (Intel Xeon).", "Together these used 32 vCPU-minutes."]}}